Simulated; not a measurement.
{"formula": "NaBaBi", "space_group": "P-62m", "property": "large polarons", "method": {"name": "r²SCAN+rVV10, by Fröhlich's model and Feynman's solution of it, from the band masses, the Born charges and the vibrations at Γ, with the response to a field in r²SCAN", "program": "dft", "known_error": "In our tests on six simple semiconductors and halides, the electrons' coupling lay within 20% of the value that follows from measurements in five (listed by Devreese, arXiv:cond-mat/0004497) and was half of it in CuCl (whose measured phonon we took from memory), and holes, edges of d or f bands and compounds of Pb, Bi or Po weren't tested."}, "notes": ["Spin–orbit coupling is left out. Where an edge is made of the levels of Bi, other than s levels, it can change that carrier's mass severalfold, and the other values change with the mass.", "Masses are in electron masses, at the polar phonons' energy from each band edge, and α is the Fröhlich coupling. The model leaves out short-range forces, which can trap a carrier whatever its α.", "The remaining notes are on the crystal's structure and ground state.", "The ground state's two gaps alone don't show whether spin–orbit coupling has inverted the bands.", "Without spin–orbit coupling, the gap in r²SCAN+rVV10 of a compound of Pb, Bi or Po can be far wider than the real one, as it is in PbTe and Bi₂Te₃.", "With spin–orbit coupling a gap in r²SCAN+rVV10 is usually too narrow, unless the bands are inverted, so it needn't be nearer the real one than the gap without."], "caution": "Some of these results are doubtful; see the notes after them.", "values": {"electron_frohlich_coupling": 0.479, "electron_polaron_binding_meV": 6.9, "electron_polaron_mass_m_e": 0.12, "hole_frohlich_coupling": 0.794, "hole_polaron_binding_meV": 12, "hole_polaron_mass_m_e": 0.28, "mean_longitudinal_polar_phonon_meV": 14}, "structure": {"cell": {"a": 8.6, "c": 5.125}, "sites": [["Na", "3f", 0.2404, 0, 0], ["Ba", "3g", 0.5811, 0, 0.5], ["Bi", "1b", 0, 0, 0.5], ["Bi", "2c", "1/3", "2/3", 0]], "relaxed_in": "r²SCAN+rVV10", "starting_structure": "a measured one from the Crystallography Open Database"}, "ground_state": {"method": "r²SCAN+rVV10", "program": "dft", "energy_above_hull_meV_per_atom": 0, "magnetic_order": "none"}, "notes_on_the_results": {"notes": ["ε∞ is 9.52 and ε₀ is 16.9, and 1/ε∞ − 1/ε₀, as a mean over directions, is 0.0457. The longitudinal polar modes that screen most lie between 12 and 19 meV.", "Electrons, at Γ: the conductivity mass is 0.11, and α uses ⟨√m⟩² = 0.12. Summed over the polar modes, α is 0.48, and with a mean phonon of 14 meV the length √(ħ/2mω) is 47.9 Å. The polaron is bound by 6.9 meV, and its mass is 0.12.", "Holes, at Γ: the conductivity mass is 0.23, and α uses ⟨√m⟩² = 0.31. Summed over the polar modes, α is 0.79, and with a mean phonon of 14 meV the length √(ħ/2mω) is 29.1 Å. The polaron is bound by 11.5 meV, and its mass is 0.28. With the band's anisotropy, the coupling is taken to add to the polaron's mass as α = 1.11 would in a round band. By direction and band, the masses run from about 0.093 to 0.74 or more, so one mass stands for them only roughly.", "With so narrow a calculated gap, ε∞ and a light band's mass can be far off, and the polarons' values with them.", "Spin–orbit coupling may invert the bands, and these values, which leave it out, could then be far off."]}, "run_times": {"this_property": ["r²SCAN+rVV10 finite-difference Γ-point phonons with their ground state (9 atoms, 96 k-points): 6 s on one H100 GPU.", "r²SCAN DFPT permittivity and Born charges with their ground state (9 atoms, 96 k-points, further k-points of its own for the field's response): 31 s on 16 vCPUs (AMD EPYC).", "r²SCAN+rVV10 single point with band energies (9 atoms, 96 k-points, bands at 42 k-points): 27 s on 4 vCPUs (AMD EPYC).", "Together these used 10 vCPU-minutes and 6 s of an H100."]}}